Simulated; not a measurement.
{"formula": "CrTa2O5N", "space_group": "Pc", "property": "magnetic ground state among collinear orders", "method": {"name": "r²SCAN+U (U = 1 eV on Cr)", "program": "dft", "known_error": "On oxides and halides with a U in our tests, it told rightly whether a magnet has a net moment or is an antiferromagnet in 158 of 184, missed measured ordered moments by 0.3 μB on average, and gave an order to 10 of 11 that really have none. Its competing phases and elements may have used any of our builds. Put on one zero, their energies agreed within 0.13 meV per atom in nine of ten, but about one magnetic run in fifty ended in another state."}, "notes": ["The moments are spins alone, and a site's is that within a sphere whose radius is about 0.4 of its atom's shortest bond.", "The values with spin–orbit coupling rest on a further run, with no atom moved and the spins started along c. All the others leave it out.", "In our tests on oxides, the gap in r²SCAN with a U missed measured ones by 0.5 eV on average, and was about as often too wide as too narrow."], "caution": "Some of these results are doubtful; see the notes after them.", "structure": {"cell": {"a": 4.708, "b": 4.713, "c": 10.259, "beta": 117.1}, "sites": [["Cr", "2a", 0, 0.2506, 0], ["Ta", "2a", 0.3166, 0.2376, 0.3216], ["Ta", "2a", 0.6824, 0.2451, 0.6639], ["O", "2a", 0.0264, 0.4506, 0.8314], ["O", "2a", 0.3038, 0.0595, 0.4997], ["O", "2a", 0.3647, 0.4447, 0.1684], ["O", "2a", 0.6342, 0.0583, 0.8324], ["O", "2a", 0.6968, 0.4501, 0.5016], ["N", "2a", 0.9681, 0.0516, 0.1653]], "relaxed_in": "r²SCAN+U (U = 1 eV on Cr)", "starting_structure": "a calculated one from the Alexandria database"}, "values": {"magnetic_order": "antiferromagnetic", "kind_of_order_is_decided_in_this_method": true, "net_moment_μB_per_formula_unit": 0.0, "site_moments_μB": {"Cr": [2.44, -2.44]}, "with_spin_orbit": {"sizes_of_spin_moments_μB": {"Cr": 2.44}}, "without_it_on_the_same_k_points": {"sizes_of_spin_moments_μB": {"Cr": 2.44}}, "list_of_orders": [{"order": "the ground state's order (spins opposed in half of the Cr–Cr pairs at 4.71 Å and half at 5.65 Å)", "energy_meV_per_magnetic_atom": -4.6}, {"order": "spins opposed in none of the Cr–Cr pairs at 4.71 Å and all at 5.65 Å", "energy_meV_per_magnetic_atom": -3.1}, {"order": "spins opposed in none of the Cr–Cr pairs at 4.71 Å and half at 5.65 Å", "energy_meV_per_magnetic_atom": -1.6}, {"order": "spins opposed in all of the Cr–Cr pairs at 4.71 Å and half at 5.65 Å", "energy_meV_per_magnetic_atom": -0.4}, {"order": "parallel spins", "energy_meV_per_magnetic_atom": 0}]}, "ground_state": {"method": "r²SCAN+U", "program": "dft", "energy_above_hull_meV_per_atom": 48}, "notes_on_the_results": {"notes": ["By their coarse meshes of k-points, the list's energies can be several meV off.", "Another structure of this formula, one from the Materials Project in space group Pmn2_1, lies 6 meV per atom below the crystal.", "Spins are opposed in half of the Cr–Cr pairs at 4.71 Å and in half at 5.65 Å. The spins form alternating (1 0 −2) layers, 4.2 Å apart.", "This is the lowest state found from 13 collinear starts. The list's distances and energies, per Cr, are from rougher runs with fewer k-points, on the structure relaxed from parallel spins. With the full k-points, and relaxed only where that promised a gain, this state lies 4.6 meV per Cr below parallel spins. Relaxing this order promised next to no gain, so its structure is the one to which the parallel start relaxed. The list leaves out the state without moments, which lies at +3009."]}}